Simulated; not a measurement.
{"series": "CH3CNC* → CH2CNC* + H*, on the clean faces of conductors", "what_changes": "the face", "about": "These values are gathered from the members' own records, and the series may have further members that aren't given here. A pair of members is compared in the methods that have both. The methods disagree on it if two put it in opposite orders, each by more than any stated margin, and it's otherwise too close to tell if one is within that margin. Signs are counted likewise. A percentage is null where the mean size is within the margin. Agreement between methods doesn't show that they're right.", "quantities": [{"quantity": "the reaction's energy, in eV", "methods_and_checks": ["Plane-wave PAW DFT. rev-vdW-DF2 made the structures and vibrations, from starts that learned potentials proposed, and r²SCAN+rVV10, optB88-vdW and RPBE are single points on those structures. optB88-vdW is close kin to rev-vdW-DF2, so their agreement shows little, and RPBE has no dispersion, so it binds large fragments too weakly. A star marks what is adsorbed. Each fragment is alone in its cell on a clean face, where a film that grows is crowded and rough. Energies are electronic, with no zero-point energy unless they say so. Against 9 binding energies of H, O and small molecules on Ru, Rh and Ir, derived from measurements, the mean absolute error was 0.33 eV (29% of the mean size) in rev-vdW-DF2, 0.49 (43%) in r²SCAN+rVV10, 0.33 (29%) in optB88-vdW and 0.29 (25%) in RPBE. In rev-vdW-DF2, all of them were too strong. RPBE's error is mostly that of NH₃ and two alkanes, which it binds too weakly or not at all. In rev-vdW-DF2, 7 differences between them of over 0.2 eV (0.61 on average) were 25% off, and 100% had the right sign. So rev-vdW-DF2 missed our pass mark (0.2 eV and 25%, with differences under 50% off and 85% right in sign). Trends between faces are barely tested. No measured case had a halogen, a precursor or a large ligand, or was on Mo or a compound."], "members": [{"member": "Rh(111)", "rev-vdW-DF2": -0.05, "r²SCAN+rVV10": -0.18, "optB88-vdW": 0.1, "RPBE": 0.3}, {"member": "Ru(0001)", "rev-vdW-DF2": -0.24, "r²SCAN+rVV10": -0.26, "optB88-vdW": -0.16, "RPBE": -0.1}, {"member": "Ru(10-15)", "rev-vdW-DF2": -0.08, "r²SCAN+rVV10": -0.17, "optB88-vdW": -0.03, "RPBE": 0.09}], "agreement": {"margin": 0.05, "all methods but RPBE": {"on_each_member's_sign": {"agree": 1, "disagree": 1, "too_close_to_tell": 1}, "on_each_pair's_order": {"agree": 2, "disagree": 0, "too_close_to_tell": 1}}, "all methods": {"on_each_member's_sign": {"agree": 1, "disagree": 2}, "on_each_pair's_order": {"agree": 2, "disagree": 0, "too_close_to_tell": 1}}, "r²SCAN+rVV10 against rev-vdW-DF2": {"on_each_member's_sign": {"agree": 2, "disagree": 0, "too_close_to_tell": 1}, "on_each_pair's_order": {"agree": 2, "disagree": 0, "too_close_to_tell": 1}, "mean_difference": -0.08, "mean_absolute_difference_as_percent_of_the_mean_size": 64.9, "mean_absolute_difference_in_changes_between_members_as_percent_of_their_mean_size": 57.9}, "optB88-vdW against rev-vdW-DF2": {"on_each_member's_sign": {"agree": 1, "disagree": 0, "too_close_to_tell": 2}, "on_each_pair's_order": {"agree": 2, "disagree": 0, "too_close_to_tell": 1}, "mean_difference": 0.0933, "mean_absolute_difference_as_percent_of_the_mean_size": 75.7, "mean_absolute_difference_in_changes_between_members_as_percent_of_their_mean_size": 52.6}, "RPBE against rev-vdW-DF2": {"on_each_member's_sign": {"agree": 1, "disagree": 1, "too_close_to_tell": 1}, "on_each_pair's_order": {"agree": 2, "disagree": 0, "too_close_to_tell": 1}, "mean_difference": 0.22, "mean_absolute_difference_as_percent_of_the_mean_size": 178.4, "mean_absolute_difference_in_changes_between_members_as_percent_of_their_mean_size": 110.5}}}, {"quantity": "the barrier, as the rise from the reactants to the highest of them, the top and the products, in eV", "methods_and_checks": ["Plane-wave PAW DFT. rev-vdW-DF2 made the structures and vibrations, from starts that learned potentials proposed, and r²SCAN+rVV10, optB88-vdW and RPBE are single points on those structures. optB88-vdW is close kin to rev-vdW-DF2, so their agreement shows little, and RPBE has no dispersion, so it binds large fragments too weakly. A star marks what is adsorbed. Each fragment is alone in its cell on a clean face, where a film that grows is crowded and rough. Energies are electronic, with no zero-point energy unless they say so. Against 15 barriers of small molecules on Ru, Rh, Ir and NiAl, derived from measurements (three are those of functionals that match molecular beams, one of them RPBE), the mean absolute error was 0.41 eV (46% of the mean size) in rev-vdW-DF2, 0.50 (55%) in r²SCAN+rVV10, 0.35 (39%) in optB88-vdW and 0.16 (18%) in RPBE. On average rev-vdW-DF2 put the 7 from the gas 0.56 eV (77%) too low, the 5 splittings on the surface 0.29 eV (31%) too low and the 3 recombinations 0.28 eV (22%) too high. In rev-vdW-DF2, 29 differences between them of over 0.2 eV (0.87 on average) were 58% off, and 86% had the right sign. So rev-vdW-DF2 missed our pass mark (0.2 eV and 25%, with differences under 50% off and 85% right in sign). RPBE met it. Trends between faces are barely tested. No measured case had a halogen, a precursor or a large ligand, or was on Mo or a silicide."], "members": [{"member": "Rh(111)", "rev-vdW-DF2": 0.57, "r²SCAN+rVV10": 0.48, "optB88-vdW": 0.74, "RPBE": 0.91}, {"member": "Ru(0001)", "rev-vdW-DF2": 0.37, "r²SCAN+rVV10": 0.38, "optB88-vdW": 0.45, "RPBE": 0.47}, {"member": "Ru(10-15)", "rev-vdW-DF2": 0.52, "r²SCAN+rVV10": 0.48, "optB88-vdW": 0.59, "RPBE": 0.69}], "agreement": {"margin": 0.05, "all methods but RPBE": {"on_each_member's_sign": {"agree": 3, "disagree": 0}, "on_each_pair's_order": {"agree": 2, "disagree": 0, "too_close_to_tell": 1}}, "all methods": {"on_each_member's_sign": {"agree": 3, "disagree": 0}, "on_each_pair's_order": {"agree": 2, "disagree": 0, "too_close_to_tell": 1}}, "r²SCAN+rVV10 against rev-vdW-DF2": {"on_each_member's_sign": {"agree": 3, "disagree": 0}, "on_each_pair's_order": {"agree": 2, "disagree": 0, "too_close_to_tell": 1}, "mean_difference": -0.04, "mean_absolute_difference_as_percent_of_the_mean_size": 9.6, "mean_absolute_difference_in_changes_between_members_as_percent_of_their_mean_size": 50.0}, "optB88-vdW against rev-vdW-DF2": {"on_each_member's_sign": {"agree": 3, "disagree": 0}, "on_each_pair's_order": {"agree": 2, "disagree": 0, "too_close_to_tell": 1}, "mean_difference": 0.107, "mean_absolute_difference_as_percent_of_the_mean_size": 21.9, "mean_absolute_difference_in_changes_between_members_as_percent_of_their_mean_size": 50.0}, "RPBE against rev-vdW-DF2": {"on_each_member's_sign": {"agree": 3, "disagree": 0}, "on_each_pair's_order": {"agree": 2, "disagree": 0, "too_close_to_tell": 1}, "mean_difference": 0.203, "mean_absolute_difference_as_percent_of_the_mean_size": 41.8, "mean_absolute_difference_in_changes_between_members_as_percent_of_their_mean_size": 120.0}}}]}